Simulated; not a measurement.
{"formula": "C12H16N2O2S", "space_group": "P-1", "property": "spin–orbit splittings at the band edges", "method": {"name": "r²SCAN with spin–orbit coupling", "program": "dft", "known_error": "In our tests on 11 semiconductors with no atom heavier than tellurium, r²SCAN's split-off energies were typically 5% under the measured ones (in Carrier and Wei, arXiv:cond-mat/0403409), while its gaps are usually too narrow, and its spin splittings have had only one test against measurement (Sakano et al., arXiv:1205.3005)."}, "notes": ["The bands, and so the gap, were made self-consistent with spin–orbit coupling, with no atom moved.", "The crystal has an inversion, which with time reversal keeps every level twofold, so no band's spins are split.", "Coordinates of k are in the reciprocal axes of the conventional cell.", "The remaining notes are on the crystal's structure and ground state.", "In a crystal of molecules, the gap in r²SCAN+rVV10 was typically 35 to 45% narrower than by G₀W₀ in our tests."], "values": {"r²SCAN_gap_without_the_coupling_eV": 3.89, "r²SCAN_gap_with_the_coupling_eV": 3.89, "valence_top_at": "zone-boundary point k = (0, 0.5, −0.5)", "conduction_bottom_at": "zone-boundary point k = (0, 0, 0.5)", "valence_spin_splitting_meV": 0, "valence_spin_splitting_coefficient_α_eV_Å": 0, "conduction_spin_splitting_meV": 0, "conduction_spin_splitting_coefficient_α_eV_Å": 0}, "structure": {"cell": {"a": 8.159, "b": 8.21, "c": 10.274, "alpha": 99.83, "beta": 107.41, "gamma": 109.88}, "sites": [["C", "2i", 0.029, 0.2173, 0.478], ["C", "2i", 0.0581, 0.402, 0.7016], ["C", "2i", 0.1208, 0.1641, 0.3821], ["C", "2i", 0.14, 0.3472, 0.6123], ["C", "2i", 0.138, 0.6734, 0.3443], ["C", "2i", 0.1674, 0.8575, 0.5648], ["C", "2i", 0.2298, 0.9917, 0.9687], ["C", "2i", 0.252, 0.8037, 0.4773], ["C", "2i", 0.2656, 0.1784, 0.9446], ["C", "2i", 0.3438, 0.0351, 0.1257], ["C", "2i", 0.4553, 0.2366, 0.193], ["C", "2i", 0.4556, 0.3088, 0.0655], ["H", "2i", 0.049, 0.0191, 0.3239], ["H", "2i", 0.0803, 0.9055, 0.9383], ["H", "2i", 0.1153, 0.238, 0.3028], ["H", "2i", 0.1448, 0.5022, 0.8059], ["H", "2i", 0.1232, 0.7012, 0.0413], ["H", "2i", 0.1547, 0.2191, 0.955], ["H", "2i", 0.2574, 0.9607, 0.6675], ["H", "2i", 0.2687, 0.1972, 0.443], ["H", "2i", 0.2673, 0.1793, 0.839], ["H", "2i", 0.2923, 0.4036, 0.647], ["H", "2i", 0.2808, 0.9131, 0.9058], ["H", "2i", 0.3813, 0.2912, 0.249], ["H", "2i", 0.4043, 0.8616, 0.5124], ["H", "2i", 0.43, 0.6987, 0.9663], ["H", "2i", 0.4051, 0.7296, 0.7278], ["H", "2i", 0.4733, 0.4497, 0.0894], ["O", "2i", 0.1131, 0.4306, 0.1303], ["O", "2i", 0.4319, 0.6447, 0.3137], ["N", "2i", 0.2505, 0.7414, 0.124], ["N", "2i", 0.3573, 0.9251, 0.1982], ["S", "2i", 0.2413, 0.6096, 0.2293]], "relaxed_in": "r²SCAN+rVV10", "starting_structure": "a measured one from the Crystallography Open Database"}, "ground_state": {"method": "r²SCAN+rVV10", "program": "dft", "energy_above_hull_meV_per_atom": 211, "magnetic_order": "none"}, "notes_on_the_results": {"notes": ["Without the coupling, neither edge is a threefold level that lies clear of the other bands, so no split-off energy is given.", "The remaining notes are on the crystal's structure and ground state.", "Its volume ends 6% smaller than in the measured structure from which it began. The calculation leaves out thermal and zero-point expansion."]}, "run_times": {"this_property": ["r²SCAN single point, 2 runs (66 atoms): 6 s (18 k-points) and 26 s (75 k-points) on 16 vCPUs.", "r²SCAN single point with band energies, 3 runs (66 atoms, 18 k-points): from 10 s (bands at 15 k-points) to 32 s (bands at 98 k-points) on 16 vCPUs (AMD EPYC), summing to 62 s.", "r²SCAN+SOC single point with band energies (66 atoms, 18 k-points, with a search for the band edges over many further k-points): 25 s on 16 vCPUs (AMD EPYC).", "Together these used 32 vCPU-minutes."]}}